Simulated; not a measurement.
{"formula": "BaRhZn3", "space_group": "C2/m", "property": "plasma frequency and Fermi velocity", "method": {"name": "r²SCAN", "program": "The DFT code and BoltzTraP2 26.3.1", "known_error": "In our tests on 28 metals, its plasma frequencies missed the measured ones by 13% in the median and were mostly too high, most of all in the magnets Fe and FeSn, at 1.7 and 2.6 times the measured."}, "notes": ["BoltzTraP2 interpolated the bands from 5440 irreducible k-points. The sums over the Fermi surface are at 300 K, without spin–orbit coupling. The plasma frequency is Drude's, unscreened. All electrons are taken to have one mean free path λ, which isn't calculated. Correlations that make electrons heavier are left out."], "values": {"plasma_frequency_eV": 3.38, "rms_fermi_velocity_1e5_m_per_s": 4.28, "resistivity_times_mean_free_path_1e-16_ohm_m2": 20.6, "lowest_plasma_frequency_eV": 2.25, "highest_plasma_frequency_eV": 4.24, "resistivity_times_mean_free_path_along_best_axis_1e-16_ohm_m2": 15.0, "resistivity_times_mean_free_path_along_worst_axis_1e-16_ohm_m2": 35.2}, "structure": {"cell": {"a": 11.531, "b": 4.404, "c": 9.295, "beta": 112.31}, "sites": [["Ba", "4i", 0.3433, 0, 0.2238], ["Rh", "4i", 0.0982, 0, 0.3069], ["Zn", "2a", 0, 0, 0], ["Zn", "2c", 0, 0, 0.5], ["Zn", "4i", 0.2978, 0, 0.5673], ["Zn", "4i", 0.413, 0, 0.8603]], "relaxed_in": "r²SCAN", "starting_structure": "a calculated one from the Alexandria database"}, "ground_state": {"method": "r²SCAN", "program": "dft", "energy_above_hull_meV_per_atom": 57, "magnetic_order": "none"}, "notes_on_the_results": {"notes": ["The plasma frequency is 4.24 eV along b, 3.36 at 9° from the normal to the ab plane and 2.25 at 9° from a, with a root mean square of 3.38. On their own k-mesh, these sums have 0.52 states per eV and atom at the Fermi level.", "The resistivity times λ is 15.0 × 10⁻¹⁶ Ω m² along b, 19.7 at 9° from the normal to the ab plane and 35.2 at 9° from a, with a harmonic mean of 20.6.", "The remaining notes are on the crystal's structure and ground state.", "The crystal lies 57 meV per atom above another structure of this formula, one from OQMD in space group Imma."]}, "run_times": {"this_property": ["r²SCAN single point with band energies, 11 runs (10 atoms, 240 k-points): from 13 s (bands at 112 k-points) to 67 s (bands at 1,814 k-points) on 16 vCPUs, summing to 5.8 min.", "BoltzTraP2, band interpolation and Boltzmann transport, 4 runs (10 atoms, 6 bands): from 2 s (112 irreducible k-points) to 13 s (2,018 irreducible k-points) on 4 vCPUs (Intel Xeon), summing to 22 s.", "BoltzTraP2, band interpolation and Boltzmann transport (10 atoms, 6 bands, 5,440 irreducible k-points): 72 s on 32 vCPUs (Intel Xeon).", "Together these used 2.2 vCPU-hours."]}}